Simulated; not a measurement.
{"material": "amorphous SiO₂/largely crystalline HfO₂ with an oxide layer of 75% Gd and 25% Th", "family": "dipole layers between amorphous silica and largely crystalline hafnia", "design": {"dopant": "Gd", "codopant": "Th", "share": 25}, "added_cations_1e14_per_cm2": {"Gd": 5.44, "Th": 1.81}, "method": "Learned potentials made this structure. NEP89 quenched the two films, and PET-MAD relaxed them, and then, with every mass set to 25 u, melted the middle of the stack at 5000 K, held it at 3200 K for 4.5 ps, cooled it to 1400 K in 9 ps and then to 100 K, and relaxed it. r²SCAN in VASP at 420 eV (PAW, Γ point, dipole correction) then relaxed it for up to 12 steps, towards 0.12 eV/Å. Atoms tagged 0 stayed where the potentials put them, and those tagged 2 moved as one body. A threshold shift is the vacuum step of a blank, which is the same stack with a layer of HfO₂, less this stack's. The learned potential is poor for open 4f shells, so it melted Y in place of Gd, and only the DFT relaxation tells the two apart. There Gd is trivalent, with its 4f electrons held in the core, so their levels are left out of the gap. Our DFT code has no PAW file of Eu, Gd or Yb with 4f in the core, so VASP calculated these cells. The undoped ones are our DFT code's.", "check_against_measurements": "This method missed its check: for six elements, differences between mean shifts were 0.32 V off, where 0.25 was allowed and predicting no change gives 0.44. That supports a large change's direction, and not its size. The other quantities are unchecked. Measured with Gd alone, in other stacks: about −0.35 V from a cap of unknown dose, though +0.11 V without the gate's silicon overlayer (Caraveo-Frescas et al., Applied Physics Letters, 2012). No measured shift was compared for Th.", "limits": "There is no silicon channel, gate metal or fixed charge, and the layer was put at the interface by hand. The potentials have no explicit long-range electrostatics. PET-MAD's energies favour large dipoles more than r²SCAN's do, so it probably exaggerates differences between layers. The slab's free faces can set its gap. The melt's height is fixed by an assumed volume for each oxide, which the added thickness mostly repeats.", "note": "This is one small glass. Its step scatters from glass to glass by 0.6 to 1.2 V, depending on the layer, so only the mean of many is a prediction. A state's shares are of its weight inside VASP's PAW spheres, and another division would give other shares.", "zero_of_the_shifts": "The blank only adds HfO₂ to HfO₂, which should shift nothing, yet its vacuum step lies 0.26 ± 0.05 V from that of the stack with no layer, for an unknown cause. So the zero of these shifts is unsure by about that much, and those from the blank were mostly more negative than the measured ones.", "threshold_shift_of_all_cells_V": {"mean": -0.355, "standard_error": 0.073, "cells": 128, "mean_from_the_stack_with_no_layer": -0.09}, "r2SCAN": {"vacuum_step_hafnia_less_silica_eV": -1.715, "slab_gap_eV": 3.608, "highest_filled_state_shares": {"O": 0.97, "Si": 0.0, "Hf": 0.01, "Gd": 0.02, "Th": 0.0}, "lowest_empty_state_shares": {"O": 0.14, "Si": 0.0, "Hf": 0.85, "Gd": 0.01, "Th": 0.0}, "threshold_shift_V": 0.19, "largest_force_left_eV_per_angstrom": 0.234, "dopants": {"Gd": {"effective_coordination_number": 5.02, "oxygen_bond_angstrom": 2.273, "share_of_its_oxygens_on_Si": 0.5, "share_of_its_oxygens_on_Hf": 0.46}, "Th": {"effective_coordination_number": 4.29, "oxygen_bond_angstrom": 2.248, "share_of_its_oxygens_on_Si": 0.7, "share_of_its_oxygens_on_Hf": 0.1}}, "Si_O_Si_bridges": 40, "oxygens_on_one_Si": 16, "O_O_bonds": 0}, "structure_from_the_learned_potentials": {"cell_angstrom": [10.5, 10.5, 29.0], "elements": "O Si Si O O O Si O O O O Si O Si Si O Si Si O O O Si Si O O O O O O O O O Si O O O Si Si O O O Si O O O O Si O Si O Si O O O O Si O O Si Si O O Si Si O O Si O Si O O O Hf O O Hf O O Hf O O O Hf Hf Hf O O Hf O O Hf O O Hf O O O Hf O O O O O O Hf Hf O O O O O O O O O O O Hf Hf O O O O O O Hf Hf O O Hf O O Hf Hf Hf O O O O Hf O Hf Hf Hf Gd O O O O Th O Gd O Gd Gd O O Gd O O Th O O Gd O", "tags": "110111100111101011111011101101111001010000000011000001100111110010010000122122112221122122111222111111122111211212221221112122122211222221111221111111111111111111111", "positions_angstrom": [[1.736, 2.694, 9.526], [2.217, 8.512, 9.2], [0.545, 3.571, 8.734], [0.535, 3.016, 12.032], [10.366, 4.533, 9.834], [8.497, 2.574, 11.636], [4.97, 3.602, 12.388], [4.433, 6.752, 5.147], [5.133, 9.379, 5.643], [8.488, 9.6, 10.485], [4.854, 5.476, 9.363], [9.648, 5.75, 10.661], [10.022, 0.75, 12.841], [8.955, 9.348, 6.784], [7.021, 9.454, 11.378], [5.259, 4.156, 5.203], [1.874, 5.881, 15.942], [10.471, 1.388, 14.35], [1.609, 1.274, 14.266], [4.127, 1.448, 9.755], [7.053, 3.999, 9.8], [8.358, 6.497, 8.037], [2.491, 0.385, 13.189], [5.974, 2.479, 11.655], [3.547, 3.377, 11.536], [4.256, 7.725, 7.584], [8.892, 6.65, 9.547], [0.24, 6.636, 11.532], [6.817, 6.023, 7.961], [7.013, 0.112, 12.476], [9.84, 0.314, 15.403], [7.104, 8.0, 12.074], [4.749, 10.497, 9.28], [9.848, 2.943, 7.76], [9.446, 10.3, 7.998], [8.818, 6.14, 18.186], [4.066, 5.213, 5.581], [2.909, 2.168, 10.6], [5.896, 3.523, 7.613], [5.955, 1.586, 5.688], [10.474, 4.151, 5.47], [6.244, 3.152, 6.067], [1.408, 8.662, 7.82], [2.59, 8.597, 5.58], [10.284, 9.016, 5.858], [8.441, 7.936, 7.357], [7.243, 2.602, 10.628], [10.118, 1.09, 10.237], [6.064, 0.06, 6.301], [7.864, 3.404, 5.881], [1.165, 8.214, 6.287], [2.559, 4.74, 5.133], [1.379, 4.453, 7.636], [7.611, 1.407, 9.521], [2.406, 1.038, 11.689], [1.242, 4.994, 6.085], [0.971, 6.608, 6.116], [2.665, 6.911, 9.296], [9.959, 1.907, 11.65], [8.885, 0.346, 9.457], [5.822, 9.774, 10.28], [5.597, 5.056, 12.35], [9.262, 3.897, 6.545], [3.867, 6.323, 8.374], [3.466, 9.529, 9.246], [5.434, 0.229, 7.801], [4.122, 8.143, 5.986], [1.195, 8.96, 10.322], [6.134, 4.733, 8.674], [9.126, 5.378, 7.187], [7.634, 10.082, 6.144], [3.843, 5.244, 7.18], [3.717, 2.18, 18.674], [5.49, 7.618, 22.05], [5.489, 10.341, 21.856], [8.952, 4.742, 19.704], [8.99, 7.618, 22.048], [7.242, 5.132, 23.811], [8.171, 10.364, 16.35], [5.298, 3.511, 17.935], [8.992, 10.341, 21.857], [0.239, 2.691, 23.861], [8.99, 3.839, 23.438], [5.427, 4.87, 19.654], [7.13, 2.224, 18.308], [3.739, 5.132, 23.812], [8.988, 2.367, 22.048], [0.034, 7.503, 18.425], [3.739, 7.94, 23.863], [7.239, 2.69, 23.867], [8.949, 10.153, 19.793], [0.202, 0.935, 20.2], [8.825, 0.853, 18.166], [8.991, 9.088, 23.44], [0.24, 7.94, 23.863], [0.24, 10.383, 23.814], [6.778, 9.737, 15.189], [2.03, 4.745, 19.787], [3.244, 5.914, 16.844], [0.344, 6.232, 19.992], [7.193, 6.217, 20.222], [3.818, 8.946, 19.782], [7.216, 1.641, 16.297], [0.239, 5.133, 23.812], [1.99, 3.838, 23.438], [7.216, 7.485, 18.622], [3.63, 6.17, 19.912], [3.8, 3.628, 20.118], [7.24, 10.381, 23.814], [3.749, 0.93, 20.269], [0.211, 3.731, 19.964], [8.991, 5.092, 21.854], [2.14, 3.471, 18.207], [1.99, 10.341, 21.857], [5.49, 5.092, 21.855], [5.49, 2.367, 22.051], [7.234, 1.024, 20.151], [5.49, 3.839, 23.438], [7.239, 6.503, 22.338], [9.482, 5.914, 14.312], [4.924, 3.13, 13.985], [1.915, 8.235, 18.374], [1.99, 2.366, 22.049], [8.948, 3.458, 18.001], [3.74, 2.691, 23.864], [3.739, 1.252, 22.34], [3.914, 7.634, 18.088], [7.24, 7.94, 23.865], [1.989, 5.092, 21.855], [1.99, 9.088, 23.439], [0.085, 8.971, 19.867], [3.674, 8.628, 16.378], [0.239, 6.502, 22.337], [5.491, 9.088, 23.44], [0.238, 1.252, 22.338], [1.989, 7.618, 22.047], [3.74, 10.382, 23.815], [8.792, 8.746, 17.835], [7.155, 3.72, 19.784], [1.996, 9.921, 19.721], [2.121, 6.685, 14.524], [7.239, 1.252, 22.34], [3.739, 6.503, 22.337], [5.519, 10.088, 19.744], [0.311, 2.163, 18.408], [5.314, 6.642, 14.648], [4.023, 0.136, 13.729], [1.881, 9.36, 13.163], [2.148, 0.803, 18.267], [3.906, 8.218, 14.363], [7.231, 4.847, 15.423], [5.205, 4.76, 15.793], [5.637, 6.212, 18.091], [9.216, 4.71, 16.095], [0.064, 8.864, 11.936], [5.41, 1.0, 18.302], [0.606, 6.386, 16.853], [7.256, 6.1, 13.258], [8.764, 5.178, 11.862], [9.911, 2.882, 14.625], [0.514, 4.868, 13.26], [5.715, 8.748, 18.133], [7.311, 8.925, 20.066], [6.041, 1.04, 14.074], [1.324, 4.455, 15.411]]}, "structure_after_r2SCAN": {"cell_angstrom": [10.5, 10.5, 29.0], "elements": "O Si Si O O O Si O O O O Si O Si Si O Si Si O O O Si Si O O O O O O O O O Si O O O Si Si O O O Si O O O O Si O Si O Si O O O O Si O O Si Si O O Si Si O O Si O Si O O O Hf O O Hf O O Hf O O O Hf Hf Hf O O Hf O O Hf O O Hf O O O Hf O O O O O O Hf Hf O O O O O O O O O O O Hf Hf O O O O O O Hf Hf O O Hf O O Hf Hf Hf O O O O Hf O Hf Hf Hf Gd O O O O Th O Gd O Gd Gd O O Gd O O Th O O Gd O", "tags": "110111100111101011111011101101111001010000000011000001100111110010010000122122112221122122111222111111122111211212221221112122122211222221111221111111111111111111111", "positions_angstrom": [[1.682, 2.638, 9.488], [2.189, 8.494, 9.206], [0.545, 3.571, 8.734], [0.466, 2.94, 12.046], [10.379, 4.531, 9.837], [8.42, 2.55, 11.628], [4.859, 3.562, 12.26], [4.433, 6.752, 5.147], [5.133, 9.379, 5.643], [8.462, 9.594, 10.405], [4.854, 5.477, 9.364], [9.608, 5.744, 10.599], [9.914, 0.665, 12.76], [8.955, 9.348, 6.784], [7.016, 9.434, 11.308], [5.259, 4.156, 5.203], [1.669, 5.723, 15.744], [10.304, 1.173, 14.318], [1.447, 1.146, 14.252], [4.075, 1.406, 9.724], [7.053, 3.991, 9.79], [8.358, 6.497, 8.037], [2.347, 0.333, 13.137], [5.882, 2.43, 11.567], [3.451, 3.378, 11.407], [4.256, 7.725, 7.584], [8.902, 6.694, 9.525], [0.2, 6.626, 11.468], [6.817, 6.023, 7.961], [7.042, 0.099, 12.392], [9.659, -0.026, 15.237], [7.132, 7.974, 11.971], [4.72, 10.468, 9.254], [9.848, 2.943, 7.76], [9.446, 10.3, 7.998], [8.524, 5.88, 17.91], [4.066, 5.213, 5.581], [2.842, 2.115, 10.541], [5.896, 3.523, 7.613], [5.955, 1.586, 5.688], [10.474, 4.151, 5.47], [6.244, 3.152, 6.067], [1.408, 8.662, 7.82], [2.59, 8.597, 5.58], [10.284, 9.016, 5.858], [8.441, 7.936, 7.357], [7.19, 2.576, 10.588], [10.071, 1.113, 10.198], [6.064, 0.06, 6.301], [7.864, 3.404, 5.881], [1.165, 8.214, 6.287], [2.559, 4.74, 5.133], [1.379, 4.453, 7.636], [7.57, 1.399, 9.476], [2.332, 1.02, 11.659], [1.242, 4.994, 6.085], [0.971, 6.608, 6.116], [2.656, 6.897, 9.298], [9.876, 1.872, 11.628], [8.857, 0.36, 9.413], [5.789, 9.742, 10.254], [5.51, 5.0, 12.232], [9.262, 3.897, 6.545], [3.867, 6.323, 8.374], [3.447, 9.494, 9.258], [5.434, 0.229, 7.801], [4.122, 8.143, 5.986], [1.16, 8.93, 10.324], [6.134, 4.733, 8.674], [9.126, 5.378, 7.187], [7.634, 10.082, 6.144], [3.843, 5.244, 7.18], [3.382, 1.901, 18.319], [5.139, 7.311, 21.692], [5.138, 10.034, 21.498], [8.604, 4.453, 19.385], [8.639, 7.31, 21.69], [6.891, 4.824, 23.453], [7.91, 10.066, 16.074], [4.997, 3.238, 17.635], [8.641, 10.034, 21.499], [-0.112, 2.384, 23.503], [8.639, 3.532, 23.08], [5.092, 4.581, 19.333], [6.791, 1.96, 18.007], [3.388, 4.825, 23.453], [8.637, 2.06, 21.69], [-0.284, 7.241, 18.167], [3.388, 7.633, 23.505], [6.888, 2.383, 23.508], [8.61, 9.876, 19.466], [-0.147, 0.667, 19.847], [8.454, 0.569, 17.859], [8.64, 8.781, 23.082], [-0.111, 7.633, 23.505], [-0.11, 10.075, 23.456], [6.494, 9.47, 14.942], [1.708, 4.471, 19.432], [2.959, 5.698, 16.728], [0.006, 5.963, 19.708], [6.856, 5.933, 19.89], [3.489, 8.706, 19.495], [6.958, 1.374, 15.999], [-0.112, 4.825, 23.453], [1.64, 3.531, 23.08], [6.898, 7.211, 18.314], [3.314, 5.895, 19.641], [3.45, 3.352, 19.757], [6.889, 10.074, 23.456], [3.404, 0.671, 19.919], [-0.11, 3.479, 19.575], [8.641, 4.784, 21.496], [1.825, 3.2, 17.86], [1.64, 10.034, 21.498], [5.14, 4.785, 21.497], [5.14, 2.06, 21.693], [6.882, 0.741, 19.821], [5.14, 3.531, 23.08], [6.888, 6.196, 21.98], [9.356, 5.854, 14.174], [4.707, 3.06, 13.826], [1.585, 7.972, 18.14], [1.64, 2.059, 21.69], [8.552, 3.184, 17.734], [3.389, 2.384, 23.506], [3.389, 0.944, 21.981], [3.592, 7.401, 17.85], [6.89, 7.633, 23.507], [1.638, 4.785, 21.497], [1.639, 8.781, 23.081], [-0.263, 8.711, 19.562], [3.334, 8.446, 16.21], [-0.112, 6.195, 21.979], [5.14, 8.781, 23.082], [-0.112, 0.945, 21.98], [1.638, 7.311, 21.689], [3.389, 10.075, 23.456], [8.472, 8.47, 17.518], [6.801, 3.438, 19.494], [1.659, 9.661, 19.389], [1.983, 6.579, 14.369], [6.888, 0.945, 21.982], [3.388, 6.196, 21.979], [5.19, 9.823, 19.406], [-0.029, 1.885, 18.001], [5.141, 6.566, 14.522], [3.867, 0.077, 13.68], [1.74, 9.312, 13.082], [1.834, 0.515, 17.927], [3.776, 8.17, 14.2], [7.047, 4.685, 15.185], [4.979, 4.639, 15.579], [5.338, 5.938, 17.793], [9.047, 4.473, 15.861], [-0.114, 8.834, 11.875], [5.076, 0.726, 17.964], [0.354, 6.144, 16.627], [7.158, 6.07, 13.192], [8.696, 5.159, 11.758], [9.699, 2.594, 14.74], [0.457, 4.893, 13.078], [5.397, 8.47, 17.86], [6.992, 8.648, 19.741], [5.885, 0.995, 13.932], [1.201, 4.299, 15.14]]}, "run_times": ["melt and quench of 2 cells with the learned potential PET-MAD, 64 runs (165 atoms): 2,091 to 6,829 s each on 4 vCPUs (AMD EPYC, Intel Xeon).", "r²SCAN relaxation in VASP, 128 runs (165 atoms): 1,042 to 4,880 s each on 16 vCPUs (AMD EPYC, Intel Xeon).", "HSE06 single point in VASP, 4 runs (165 atoms): 1,781 to 2,546 s each on 16 vCPUs (AMD EPYC)."]}